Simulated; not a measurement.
{"formula": "CeAgAs2", "space_group": "P4/nmm", "property": "electric field gradients and quadrupole couplings", "method": {"name": "r²SCAN", "program": "dft", "known_error": "In our tests on 74 crystals, none a known magnet or with a U, 83 quadrupole couplings lay typically 10% from the measured ones, but small ones can be far off, and in four salts with nearly degenerate d orbitals Fe's Mössbauer splittings were mostly 1.6 to 3 times too large."}, "notes": ["The gradients are for atoms at rest. Vzz is the tensor's principal value of largest size. A coupling is the size of eQVzz/h, for the isotope's tabulated quadrupole moment Q (Stone, IAEA, INDC(NDS)-0833, 2021). A site's number counts its element's sites in the structure's order.", "Spin–orbit coupling is left out, which can move the gradients at and beside Ce. In our tests it moved some heavy elements' by next to nothing, and Bi's in Bi₂Se₃ by over half.", "The gradients are those of the magnetic state, whose order, uneven filling of the orbitals or slight distortion can give a site a gradient or an asymmetry that the structure's symmetry forbids. Where it makes a site's atoms differ, the largest is given. An NQR line leaves out the hyperfine field of that order, which would split it.", "The remaining notes are on the crystal's structure and ground state.", "A measured crystal that otherwise matches it is reported with a distortion to a lower symmetry, which the calculated one lacks.", "A real form can lie above another if it is made at high pressure or temperature. DFT can also misrank two forms, as r²SCAN puts rutile above anatase, and hcp Co above bcc.", "r²SCAN leaves the 4f electron of trivalent Ce at the Fermi level, which can make an insulator a metal. A partly filled 4f shell has several states in r²SCAN, and a calculation can end in one that is up to 0.1 eV per atom above the lowest.", "r²SCAN can give a metal moments that are too large, or that the real one lacks, and can choose the wrong order."], "caution": "Some of these results are doubtful; see the notes after them.", "values": {"sites": {"Ce": {"Vzz_1e21_V_per_m2": null}, "Ag": {"Vzz_1e21_V_per_m2": -0.56, "asymmetry": 0.18}, "As1": {"Vzz_1e21_V_per_m2": -30.9, "asymmetry": 0.03, "Vzz_axis": "along c", "isotope": "75As", "quadrupole_coupling_size_MHz": 232, "highest_NQR_line_MHz": 116}, "As2": {"Vzz_1e21_V_per_m2": 13.6, "asymmetry": 0.03, "Vzz_axis": "along c", "isotope": "75As", "quadrupole_coupling_size_MHz": 102, "highest_NQR_line_MHz": 51.1}}}, "structure": {"origin_choice": 2, "cell": {"a": 4.055, "c": 10.549}, "sites": [["Ce", "2c", 0.25, 0.25, 0.2748], ["Ag", "2a", 0.75, 0.25, 0], ["As", "2b", 0.75, 0.25, 0.5], ["As", "2c", 0.25, 0.25, 0.8211]], "relaxed_in": "r²SCAN", "starting_structure": "a calculated one from the Materials Project"}, "ground_state": {"method": "r²SCAN", "program": "dft", "energy_above_hull_meV_per_atom": 6, "magnetic_order": "antiferromagnetic", "kind_of_order_is_decided_in_this_method": false}, "notes_on_the_results": {"notes": ["In 10²¹ V/m², Vzz comes out as +3.53 (asymmetry 0.39) at Ce. That isn't given as a value, since the f shell may be partly filled, and this calculation can't be relied on for which of its orbitals are filled.", "By Löwdin's projections, As1's p orbital along the axis of Vzz holds 1.40 electrons, and the two across it 1.00 each on average; As2's p orbital along the axis of Vzz holds 1.27 electrons, and the two across it 1.35 each on average. These counts move charge from anions to cations, so they compare only between sites with like neighbours, and to about 0.03 electron. In our tests such counts followed large changes of a gradient, but not always those of about 10%.", "At Ag, a coarser mesh of k-points may change the gradient by up to a quarter, or by 0.04 × 10²¹ V/m² where it is small.", "The remaining notes are on the crystal's structure and ground state.", "The crystal lies 6 meV per atom above another structure of this formula, one from the Materials Project in space group Pmma.", "The magnetic order is undecided, since the states that were compared may fill their orbitals differently."]}, "run_times": {"this_property": ["r²SCAN single point with electric field gradients, 2 runs (16 atoms, spin-polarised): 2.8 min (280 k-points) and 5.1 min (540 k-points) on 16 vCPUs (AMD EPYC).", "r²SCAN single point (16 atoms, 280 k-points, spin-polarised): 2.2 min on 16 vCPUs (AMD EPYC).", "Together these used 2.7 vCPU-hours."]}}